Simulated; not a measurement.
{"series": "Responses to fields and strains: ZrO2 with n Ge on cation sites, in a cell of 32 formula units, as a (111) film at +2% strain", "what_changes": "the number n", "about": "These values are gathered from the members' own records, and the series may have further members that aren't given here. A pair of members is compared in the methods that have both. The methods disagree on it if two put it in opposite orders, each by more than any stated margin, and it's otherwise too close to tell if one is within that margin. Signs are counted likewise. A percentage is null where the mean size is within the margin. Agreement between methods doesn't show that they're right.", "quantities": [{"quantity": "the polar phase's static permittivity normal to the film", "methods_and_checks": ["DFT, for one domain at 0 K, from structures that the learned potential PET-MAD proposed. Each functional has its own relaxations. Against measurements, the static permittivity of stress-free cells in r²SCAN+rVV10 had errors of −31 to +145% (8 values) in HfO2 and its alloys and −11 to +27% (6 values) in ZrO2 and its alloys."], "members": [{"member": "n = 0 (Zr32O64)", "r²SCAN+rVV10": 26.5, "r²SCAN": 27.6, "PBEsol": 27.9, "LDA": 25.9}, {"member": "n = 2 (Zr30Ge2O64)", "note": "In r²SCAN+rVV10 and r²SCAN the polar cell lies 26 to 30% of the way from the pure phase to the tetragonal phase, so its piezoelectric constants can be far from an undistorted one's.", "r²SCAN+rVV10": 32.1, "r²SCAN": 33.5, "PBEsol": 33.5, "LDA": 31.9}], "agreement": {"margin": 0.3, "all methods": {"on_each_member's_sign": {"agree": 2, "disagree": 0}, "on_each_pair's_order": {"agree": 1, "disagree": 0}}, "r²SCAN against r²SCAN+rVV10": {"on_each_member's_sign": {"agree": 2, "disagree": 0}, "on_each_pair's_order": {"agree": 1, "disagree": 0}, "mean_difference": 1.25, "mean_absolute_difference_as_percent_of_the_mean_size": 4.3, "mean_absolute_difference_in_changes_between_members_as_percent_of_their_mean_size": 5.4}, "PBEsol against r²SCAN+rVV10": {"on_each_member's_sign": {"agree": 2, "disagree": 0}, "on_each_pair's_order": {"agree": 1, "disagree": 0}, "mean_difference": 1.4, "mean_absolute_difference_as_percent_of_the_mean_size": 4.8, "mean_absolute_difference_in_changes_between_members_as_percent_of_their_mean_size": 0.0}, "LDA against r²SCAN+rVV10": {"on_each_member's_sign": {"agree": 2, "disagree": 0}, "on_each_pair's_order": {"agree": 1, "disagree": 0}, "mean_difference": -0.4, "mean_absolute_difference_as_percent_of_the_mean_size": 1.4, "mean_absolute_difference_in_changes_between_members_as_percent_of_their_mean_size": 7.1}}}, {"quantity": "the polar phase's e33, in C/m²", "methods_and_checks": ["DFT, for one domain at 0 K, from structures that the learned potential PET-MAD proposed. Each functional has its own relaxations. Signs are for an axis along the polarisation, as counted from the fluorite structure. This quantity wasn't checked against measurements in HfO2 or ZrO2."], "members": [{"member": "n = 0 (Zr32O64)", "r²SCAN+rVV10": -1.62, "r²SCAN": -1.57, "PBEsol": -1.53, "LDA": -1.61}, {"member": "n = 2 (Zr30Ge2O64)", "note": "In r²SCAN+rVV10 and r²SCAN the polar cell lies 26 to 30% of the way from the pure phase to the tetragonal phase, so its piezoelectric constants can be far from an undistorted one's.", "r²SCAN+rVV10": -2.12, "r²SCAN": -2.18, "PBEsol": -2.1, "LDA": -2.13}], "agreement": {"margin": 0.015, "all methods": {"on_each_member's_sign": {"agree": 2, "disagree": 0}, "on_each_pair's_order": {"agree": 1, "disagree": 0}}, "r²SCAN against r²SCAN+rVV10": {"on_each_member's_sign": {"agree": 2, "disagree": 0}, "on_each_pair's_order": {"agree": 1, "disagree": 0}, "mean_difference": -0.005, "mean_absolute_difference_as_percent_of_the_mean_size": 2.9, "mean_absolute_difference_in_changes_between_members_as_percent_of_their_mean_size": 22.0}, "PBEsol against r²SCAN+rVV10": {"on_each_member's_sign": {"agree": 2, "disagree": 0}, "on_each_pair's_order": {"agree": 1, "disagree": 0}, "mean_difference": 0.055, "mean_absolute_difference_as_percent_of_the_mean_size": 2.9, "mean_absolute_difference_in_changes_between_members_as_percent_of_their_mean_size": 14.0}, "LDA against r²SCAN+rVV10": {"on_each_member's_sign": {"agree": 2, "disagree": 0}, "on_each_pair's_order": {"agree": 1, "disagree": 0}, "mean_difference": 0.0, "mean_absolute_difference_as_percent_of_the_mean_size": 0.5, "mean_absolute_difference_in_changes_between_members_as_percent_of_their_mean_size": 4.0}}}, {"quantity": "the polar phase's d33 with its plane clamped, in pm/V", "methods_and_checks": ["DFT, for one domain at 0 K, from structures that the learned potential PET-MAD proposed. Each functional has its own relaxations. Signs are for an axis along the polarisation, as counted from the fluorite structure. This quantity wasn't checked against measurements in HfO2 or ZrO2."], "members": [{"member": "n = 0 (Zr32O64)", "r²SCAN+rVV10": -1.13, "r²SCAN": -1.21, "PBEsol": -0.85, "LDA": -0.52}, {"member": "n = 2 (Zr30Ge2O64)", "note": "In r²SCAN+rVV10 and r²SCAN the polar cell lies 26 to 30% of the way from the pure phase to the tetragonal phase, so its piezoelectric constants can be far from an undistorted one's.", "r²SCAN+rVV10": 1.89, "r²SCAN": 2.49, "PBEsol": 2.22, "LDA": 2.64}], "agreement": {"margin": 0.05, "all methods": {"on_each_member's_sign": {"agree": 2, "disagree": 0}, "on_each_pair's_order": {"agree": 1, "disagree": 0}}, "r²SCAN against r²SCAN+rVV10": {"on_each_member's_sign": {"agree": 2, "disagree": 0}, "on_each_pair's_order": {"agree": 1, "disagree": 0}, "mean_difference": 0.26, "mean_absolute_difference_as_percent_of_the_mean_size": 22.5, "mean_absolute_difference_in_changes_between_members_as_percent_of_their_mean_size": 22.5}, "PBEsol against r²SCAN+rVV10": {"on_each_member's_sign": {"agree": 2, "disagree": 0}, "on_each_pair's_order": {"agree": 1, "disagree": 0}, "mean_difference": 0.305, "mean_absolute_difference_as_percent_of_the_mean_size": 20.2, "mean_absolute_difference_in_changes_between_members_as_percent_of_their_mean_size": 1.7}, "LDA against r²SCAN+rVV10": {"on_each_member's_sign": {"agree": 2, "disagree": 0}, "on_each_pair's_order": {"agree": 1, "disagree": 0}, "mean_difference": 0.68, "mean_absolute_difference_as_percent_of_the_mean_size": 45.0, "mean_absolute_difference_in_changes_between_members_as_percent_of_their_mean_size": 4.6}}}, {"quantity": "the tetragonal phase's static permittivity normal to the film, with its fourfold axis at about 55° to the film's normal", "methods_and_checks": ["DFT, for one domain at 0 K, from structures that the learned potential PET-MAD proposed. Each functional has its own relaxations. Against measurements, the static permittivity of stress-free cells in r²SCAN+rVV10 had errors of −31 to +145% (8 values) in HfO2 and its alloys and −11 to +27% (6 values) in ZrO2 and its alloys."], "members": [{"member": "n = 0 (Zr32O64)", "r²SCAN+rVV10": 32.8, "r²SCAN": 33.8, "PBEsol": 34.2, "LDA": 31.1}, {"member": "n = 2 (Zr30Ge2O64)", "note": "In r²SCAN+rVV10, r²SCAN and PBEsol the tetragonal cell has distorted with the cell's own period, and only 40 to 60% of the Hf and Zr that could have eight bonds keep them. That can halve its permittivity. The other methods are in a less distorted form.", "r²SCAN+rVV10": 28.0, "r²SCAN": 28.0, "PBEsol": 29.7, "LDA": 29.3}], "agreement": {"margin": 0.3, "all methods": {"on_each_member's_sign": {"agree": 2, "disagree": 0}, "on_each_pair's_order": {"agree": 1, "disagree": 0}}, "r²SCAN against r²SCAN+rVV10": {"on_each_member's_sign": {"agree": 2, "disagree": 0}, "on_each_pair's_order": {"agree": 1, "disagree": 0}, "mean_difference": 0.5, "mean_absolute_difference_as_percent_of_the_mean_size": 1.6, "mean_absolute_difference_in_changes_between_members_as_percent_of_their_mean_size": 20.8}, "PBEsol against r²SCAN+rVV10": {"on_each_member's_sign": {"agree": 2, "disagree": 0}, "on_each_pair's_order": {"agree": 1, "disagree": 0}, "mean_difference": 1.55, "mean_absolute_difference_as_percent_of_the_mean_size": 5.1, "mean_absolute_difference_in_changes_between_members_as_percent_of_their_mean_size": 6.2}, "LDA against r²SCAN+rVV10": {"on_each_member's_sign": {"agree": 2, "disagree": 0}, "on_each_pair's_order": {"agree": 1, "disagree": 0}, "mean_difference": -0.2, "mean_absolute_difference_as_percent_of_the_mean_size": 4.9, "mean_absolute_difference_in_changes_between_members_as_percent_of_their_mean_size": 62.5}}}, {"quantity": "the monoclinic phase's static permittivity normal to the film, with its long axis (when stress-free) at about 55° to the film's normal, its twofold axis at about 55° to the film's normal and the normal within its obtuse angle", "methods_and_checks": ["DFT, for one domain at 0 K, from structures that the learned potential PET-MAD proposed. Each functional has its own relaxations. Against measurements, the static permittivity of stress-free cells in r²SCAN+rVV10 had errors of −31 to +145% (8 values) in HfO2 and its alloys and −11 to +27% (6 values) in ZrO2 and its alloys."], "members": [{"member": "n = 0 (Zr32O64)", "r²SCAN+rVV10": 22.0, "r²SCAN": 22.4, "PBEsol": 22.8, "LDA": 21.4}, {"member": "n = 2 (Zr30Ge2O64)", "r²SCAN+rVV10": 21.6, "r²SCAN": 21.8, "PBEsol": 22.4, "LDA": 21.2}], "agreement": {"margin": 0.2, "all methods": {"on_each_member's_sign": {"agree": 2, "disagree": 0}, "on_each_pair's_order": {"agree": 0, "disagree": 0, "too_close_to_tell": 1}}, "r²SCAN against r²SCAN+rVV10": {"on_each_member's_sign": {"agree": 2, "disagree": 0}, "on_each_pair's_order": {"agree": 1, "disagree": 0}, "mean_difference": 0.3, "mean_absolute_difference_as_percent_of_the_mean_size": 1.4, "mean_absolute_difference_in_changes_between_members_as_percent_of_their_mean_size": 50.0}, "PBEsol against r²SCAN+rVV10": {"on_each_member's_sign": {"agree": 2, "disagree": 0}, "on_each_pair's_order": {"agree": 1, "disagree": 0}, "mean_difference": 0.8, "mean_absolute_difference_as_percent_of_the_mean_size": 3.7, "mean_absolute_difference_in_changes_between_members_as_percent_of_their_mean_size": 0.0}, "LDA against r²SCAN+rVV10": {"on_each_member's_sign": {"agree": 2, "disagree": 0}, "on_each_pair's_order": {"agree": 0, "disagree": 0, "too_close_to_tell": 1}, "mean_difference": -0.5, "mean_absolute_difference_as_percent_of_the_mean_size": 2.3, "mean_absolute_difference_in_changes_between_members_as_percent_of_their_mean_size": 50.0}}}]}